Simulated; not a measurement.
{"defect": "a dangling bond on Si, backed by two O and one Si", "passivant": "SH", "place": "1.4 Å into the amorphous SiO₂ from interface 1, Si(110) under SiO₂", "stack": "SiO₂ on Si(110)", "series": ["one dangling bond's passivants (at H123, a dangling bond on Si, backed by two O and one Si) in a stack of SiO₂ on Si(110), by the passivant", "SH on the dangling bonds in a stack of SiO₂ on Si(110)", "SH, at the dangling bond that H123 leaves in a stack of SiO₂ on Si(110), and in stacks of the same bonding, by the channel's share of Ge"], "model": "The clean cell has 231 atoms and is 10.9 × 11.5 Å in the plane. It repeats 19 Å of Si and 12 Å of amorphous SiO₂, with no vacuum. In the plane the Si has r²SCAN's lattice constant (a = 5.444 Å). The film is one small, fully bonded network of about 2.3 g/cm³, which stands in for the glass. The channel's atoms with one, two and three bonds to O number 10, 1 and 0 at interface 1, and 10, 0 and 0 at interface 2. The cell is one of 48 networks that were annealed by switching bonds under a model of springs, with six H atoms on chosen sorts of site. The learned potential PET-MAD relaxed the lowest, and r²SCAN chose among eight for a low energy, a clean gap, a small field in the channel and a usual density. The cell was aged until 47 anneals and pushes with PET-MAD proposed nothing that r²SCAN put 0.01 eV lower. r²SCAN then relaxed its atoms and its period. A real interface has many local structures, and this is only one.", "method": "Plane-wave PAW DFT in our DFT code, with waves that fade out about a cutoff of 510 eV and end at 561, the one k-point (¼, ¼, ¼) and 0.01 eV of Gaussian smearing. The meta-GGA r²SCAN and the screened hybrid HSE06 each relaxed all the atoms, at a fixed lattice. The learned potential PET-MAD, which knows no charge, relaxed 12 starts of the bare defect and 50 with the passivant, and proposed their forms. Rough neutral single points, and then the relaxed states' orbitals, suggested which charges could be stable with the Fermi level between about -1.6 and 2.7 eV on HSE06's scale below. No charge past ±4 was tried, nor past ±2 in a cell that differs from the clean one only by an O atom or an added H. r²SCAN relaxed the likeliest forms, and any that were built by rule, with the charge +1, 0 or −1 when bare and 0 with the passivant. In each charge that the passivated one held, it also relaxed any new form among the lowest two that another learned potential found from those forms and 32 or more distortions. For the passivated defect that search had two rounds, whose starts and forms are counted together, repeats included. The second had more and other distortions, and handed up to twice as many forms to r²SCAN. HSE06 relaxed the lowest of them, and further starts. Each charge's lowest state was then solved again with a free spin and a search for lower electronic states. A charge counts only if it stays at the defect, and its periodic images are removed by this study's own solution of Komsa and Pasquarello's model for layered dielectrics. The single points are only of the charges that HSE06 holds. So small a cell can't show a shallow level. A layer's band edges are calculated apart, in the same functional on a k-mesh, and lined up by the potential at its inner atoms. They are the bulk material's, and lack a thin layer's confinement, though a monolayer's are those of the lone sheet. A crystal's have r²SCAN's shift from spin–orbit coupling, which nothing else has, and a glass's lie in the tails of its bands. No energy has vibrations or temperature.", "known_errors": "Against 10 measured activation energies of H₂'s reaction with dangling bonds and of the H's loss, with zero-point terms, HSE06 was 0.35 eV off on average (16% of their size). That missed our marks, but beat predicting no change between like cases. The others' mean misses were: HISS 0.36 eV (17%), r²SCAN 0.39 eV (18%). At the Si and Ge of a channel, its barriers counted from H₂ in the gas were on average 0.33 eV too low (21%), and its energies to free an H atom 0.48 eV too high (18%). Some of the measured barriers count from H₂ dissolved in the oxide, which could move that first error by 0.1 eV (6%) either way. Those are all in Si, SiGe, SiC or SiO₂, and no other material's, passivant's or step's energy was checked. r²SCAN's anharmonic X–H stretches were on average 2.6% from 12 measured ones, some of them on free surfaces. That failed our check, as it did no better between like cases than predicting no change. Against 10 measured levels of dangling bonds at Si and SiC under SiO₂, HSE06 was 0.58 eV off on average (28% of the gap). That failed our check, as it did no better between like cases than predicting no change. On Si its +1/0 levels were on average 0.31 eV too low (28%), and its 0/−1 levels 0.13 eV too high (12%). On SiC those of a C adatom over a second-layer C, which may not be the measured centre, were 2.01 eV too high (62%). Against 46 measured levels of main-group defects in bulk crystals, placed in the middle of such stacks' channels, HSE06 gave a value for 43, and was 0.13 eV off on average (7% of the gap). That missed our marks, but beat predicting no change between like cases. Against 24 measured levels of transition metals placed likewise, HSE06 was 0.18 eV off on average (13% of the gap). That passed our check. Against 9 measured levels in insulators, which are less surely assigned, HSE06 gave a value for 7, and was 0.54 eV off on average (8% of the insulator's calculated gap), mostly too low. That missed our marks, but beat predicting no change between like cases. Against 36 measured valence offsets at insulators, HSE06 was 0.73 eV off on average (36% of their size), mostly too low. That missed our marks, but beat predicting no change between like cases. HSE06's isotropic hyperfine couplings were a median of 22% from 9 measured ones. That missed our marks, but beat predicting no change between like cases. This stack's HSE06 barrier for holes from Si into amorphous SiO₂, as a mean over its interfaces, is 0.91 eV (20%) under the median of 4 laboratories' measurements. This stack's HSE06 barrier for electrons from the valence edge of Si into amorphous SiO₂, as a mean over its interfaces, is 0.33 eV (8%) under the median of 2 laboratories' measurements. A 4×4 k-mesh moved r²SCAN's formation energies of seven defects by up to 0.03 eV (about 1%) in a stack on Si that is 12 Å wide, and a Si vacancy's by 0.18 eV (about 5%) in one of 11 Å. The search for forms had one round unless the method says two, and it can miss a lower one, above all in a glass. After one round, a harder search put some charge over 0.1 eV lower in r²SCAN in 18 of 70 random defects, by 0.55 eV on average (19% of those formation energies) and up to 1.3. After two, a third round did so in 8 of 50 others, by 0.47 eV on average (23% of those formation energies) and up to 1.0. A state with fewer than two unpaired electrons had our DFT code's light search for lower electronic states, and its standard one lowered none of 180 such states. In 139 defects, VASP's r²SCAN levels on the same structures differed by 0.02 eV on average (0.8% of the first layer's HSE06 gap). In 73 cases drawn at random, a wider search from another seed found a passivated form over 0.1 eV lower in r²SCAN for 21, by up to 3.44 eV (74% of its binding energy). In 69 cases, VASP's r²SCAN binding energy on the same structures differed by 0.03 eV on average (0.5%).", "notes": ["The stack was built round an H atom at this site, so a larger passivant may have less room than one that was there as the insulator grew.", "In each charge the search preferred forms in which the passivant stays as a cap on that atom. One with other bonds can be lower.", "Bare: The defect may have further levels in its own layer's wider gap, since a charge whose orbital lies in the bands of Si can't be kept on it here.", "Bare: At a level outside the gap of Si, one of the two charges would in time give its carrier to those bands. It stays at the defect here, since this thin cell's gap is wider or its own atoms hold it.", "With the passivant: No other charge was run, as no form had an orbital at the defect that could take one in that range. This cell can't show a shallow level.", "With the passivant: The defect may have further levels in its own layer's wider gap, since a charge whose orbital lies in the bands of Si can't be kept on it here."], "conventions": "Edges, levels and orbitals count from each functional's own valence edge of Si, where that layer comes nearest to the bare defect. A built-in field makes that edge vary with depth, which moves any energy that changes the charge. A binding energy is what it takes to remove the passivant, and a reaction energy is negative where passivation gives energy off. A solid element has its r²SCAN structure, a dense k-mesh, and no spin unless it's Cr, Mn, Fe, Co or Ni. An energy at an edge or at mid-gap has the Fermi level there in Si, and each defect in its lowest held charge. Atoms keep their numbers in the clean stack, added ones follow those, and z runs across the layers. Each near atom is at its periodic image nearest the defect, so a bond may cross the cell's edge. An IAO charge is an atom's charge in our DFT code's intrinsic atomic orbitals.", "band_edges_eV": {"HSE06": {"Si": {"valence": 0.0, "conduction": 1.13}, "amorphous SiO₂": {"valence": -3.53, "conduction": 3.94}}, "HISS": {"Si": {"valence": 0.0, "conduction": 1.41}, "amorphous SiO₂": {"valence": -4.02, "conduction": 4.53}}, "TASK": {"Si": {"valence": 0.0, "conduction": 1.0}, "amorphous SiO₂": {"valence": -3.3, "conduction": 5.2}}, "r²SCAN": {"Si": {"valence": 0.0, "conduction": 0.76}, "amorphous SiO₂": {"valence": -2.95, "conduction": 3.41}}, "G₀W₀ from HSE06, in the bulk crystal, on HSE06's scale, with no like correction to the defect's levels": {"known_error": "G₀W₀'s edges aren't shown to be better than the hybrids'. It has no vertex terms or vibrations, its gap of Si is 1.41 eV, or 26% over the 1.12 measured at room temperature, and a start from r²SCAN made seven crystals' gaps 6 to 15% narrower.", "Si": {"valence": -0.55, "conduction": 0.86}}}, "binding_energy_eV": {"against a free SH radical": {"with both in charge 0": {"HSE06": 2.97, "HISS": 3.05, "r²SCAN": 3.11}, "at the valence edge": {"HSE06": 2.36, "HISS": 2.28, "r²SCAN": 2.82}, "at mid-gap": {"HSE06": 2.92, "HISS": 2.98, "r²SCAN": 3.11}, "at the conduction edge": {"HSE06": 2.97, "HISS": 3.05, "r²SCAN": 3.11}}}, "reaction_energy_at_mid-gap_eV": {"exchanging atoms with orthorhombic S₈ and H₂ molecules": {"HSE06": -1.57, "HISS": -1.75, "r²SCAN": -1.67}, "from H₂S, giving off 1/2 H₂": {"HSE06": -1.15, "HISS": -1.25, "r²SCAN": -1.39}}, "effect on the gap of Si": {"bare, it has a deep level in the gap; with the passivant, it is neutral across the gap": ["HSE06", "HISS", "r²SCAN"]}, "lowest_held_charges_as_the_Fermi_level_rises_through_that_gap": {"bare": {"HSE06": ["+1", "0"], "HISS": ["+1", "0"], "TASK": ["+1", "0"], "r²SCAN": ["+1", "0"]}, "passivated": {"HSE06": ["0"], "HISS": ["0"], "r²SCAN": ["0"]}}, "charge_transition_levels_eV": {"bare": {"+1/0": {"HSE06": 0.62, "HISS": 0.77, "TASK": 0.24, "r²SCAN": 0.29}, "0/−1": {"HSE06": 1.54, "HISS": 1.91, "TASK": 1.44, "r²SCAN": 1.25}}, "passivated": "No deep level was found."}, "agreement_of_the_functionals": {"spread_of_the_binding_energy_at_mid-gap": "0.19 eV, or 7% of HSE06's binding energy", "all_give_the_reaction_with_the_elements_one_sign": true, "all_give_one_effect_on_the_gap": true}, "bare_at_mid-gap_in_HSE06": [{"charge": "+1", "net_spin_moment_mu_B": 0, "atoms": [{"atom": "Si122", "bonds_angstrom": {"O228": 1.576, "O189": 1.584, "Si113": 2.294}, "bond_angles_degrees": [116.7, 119.7, 123.3], "iao_charge": 1.4, "iao_charge_in_the_clean_stack": 1.2}], "largest_move_of_a_host_atom_angstrom": {"within 5 Å": 0.57, "beyond": 0.2}, "localised_orbitals": [{"eV": 1.14, "spin": "both", "filling": 0.0, "share_on_the_near_atoms": 0.68, "largest_shares": {"Si122": 0.33, "Si113": 0.08, "Si105": 0.06}}], "included_correction_for_periodic_images_eV": 0.07}], "passivated_in_HSE06": [{"charge": "0", "net_spin_moment_mu_B": 0, "atoms": [{"atom": "S232", "bonds_angstrom": {"H233": 1.341, "Si122": 2.106}, "bond_angles_degrees": [95.3], "iao_charge": -0.28}, {"atom": "H233", "bonds_angstrom": {"S232": 1.341}, "iao_charge": 0.12}, {"atom": "Si122", "bonds_angstrom": {"O228": 1.611, "O189": 1.617, "S232": 2.106, "Si113": 2.332}, "bond_angles_degrees": [102.7, 103.5, 108.3, 112.9, 114.5, 114.6], "iao_charge": 1.23, "iao_charge_in_the_clean_stack": 1.2}], "new_bonds_angstrom": {"Si122–S232": 2.11, "S232–H233": 1.34}, "largest_move_of_a_host_atom_angstrom": {"within 5 Å": 0.85, "beyond": 0.24}, "included_correction_for_periodic_images_eV": 0.0, "near_atoms_angstrom": {"S232": [-0.44, -0.24, 0.62], "H233": [-0.52, 1.04, 0.24], "Si122": [0.96, -0.79, -0.86], "O228": [2.08, 0.36, -0.77], "O189": [1.45, -2.25, -0.36], "O193": [-2.07, 1.36, -1.75], "H129": [0.66, 0.58, 2.96], "Si113": [0.11, -0.81, -3.03], "Si154": [2.32, 1.95, -0.81], "O222": [2.2, 2.58, 0.67], "O163": [-2.31, 0.04, 2.58], "O197": [1.24, 2.77, -1.69], "Si118": [-1.14, 1.2, -3.11], "O202": [-1.48, -2.67, 1.82], "Si130": [-2.56, -1.55, 2.3], "Si155": [-3.17, 2.08, -0.82], "O177": [-2.49, 3.04, 0.28], "O207": [-3.95, 0.92, 0.0], "O175": [-3.65, -1.56, 1.09], "Si157": [2.28, -3.54, -0.88], "O226": [3.52, -2.98, -1.73]}}], "hydrogen's_vibrations_in_r²SCAN": {"charge": "0", "stretches_with_only_that_bond's_atoms_moving_per_cm": [{"bond": "S232–H233", "length_angstrom": 1.343, "with_H": {"harmonic": 2681, "anharmonic_fundamental": 2589}, "with_D": {"harmonic": 1925, "anharmonic_fundamental": 1877}}]}, "higher_forms_with_the_passivant": {"charge 0": {"r²SCAN": [{"eV_higher": 0.04, "net_spin_moment_mu_B": 0, "new_bonds_angstrom": {"Si122–S232": 2.12, "S232–H233": 1.35}}, {"eV_higher": 0.08, "net_spin_moment_mu_B": 0, "new_bonds_angstrom": {"Si122–S232": 2.11, "S232–H233": 1.34}}]}}, "run_times": ["r²SCAN relaxation in our DFT code, 17 runs (230 to 232 atoms): 48 to 272 s each on 16 vCPUs (AMD EPYC, AMD EPYC 9755, Intel Xeon, Intel Xeon 6975P-C, Intel Xeon Platinum 8488C).", "search of the defect's forms with the learned potential PET-MAD, 3 runs (230 to 232 atoms): 171 to 738 s each on 16 vCPUs (AMD EPYC).", "r²SCAN single point with a search for lower states in our DFT code, 5 runs (230 to 232 atoms): 84 to 151 s each on 16 vCPUs (AMD EPYC).", "r²SCAN rough single points on the proposed forms in our DFT code, 5 runs (230 to 232 atoms): 53 to 198 s each on 16 vCPUs (AMD EPYC, Intel Xeon, Intel Xeon 6975P-C).", "HSE06 relaxation in our DFT code, 5 runs (230 to 232 atoms): 184 to 398 s each on 16 vCPUs (AMD EPYC, Intel Xeon).", "HSE06 single point with a search for lower states in our DFT code (231 atoms): 36 s on one H100.", "HSE06 relaxation in our DFT code (230 atoms): 28 s on one H200.", "HSE06 single point with a search for lower states in our DFT code, 3 runs (230 atoms): 28 to 47 s each on one H200.", "HISS single point with a search for lower states in our DFT code, 3 runs (230 atoms): 53 to 62 s each on one H200.", "HISS single point with a search for lower states in our DFT code (231 atoms): 59 s on one H100.", "TASK single point with a search for lower states in our DFT code, 4 runs (230 to 231 atoms): 85 to 161 s each on 16 vCPUs (AMD EPYC).", "relaxations with a learned potential, and not DFT, 2 runs (232 atoms): 5 to 8 s each on one shared H100.", "HSE06 single point with a search for lower states in our DFT code (232 atoms): 918 s on 32 vCPUs (Intel Xeon).", "HISS single point with a search for lower states in our DFT code (232 atoms): 1,548 s on 32 vCPUs (Intel Xeon).", "r²SCAN displacements of hydrogen in our DFT code (232 atoms): 222 s on 16 vCPUs (AMD EPYC)."]}